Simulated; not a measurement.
{"formula": "Bi2Fe2O7", "space_group": "Fd-3m", "property": "orbital make-up of the electronic states", "method": {"name": "r²SCAN+U (U = 2.5 eV on Fe), with Löwdin's projections of the states", "program": "our DFT code", "known_error": "In our tests on eleven compounds of Cr to Ni, VASP's U, which acts on other orbitals than our DFT code's, gave the d states 1 to 9 points more of the valence edge, in one made the lowest empty state another band's, and moved the d states' centre up by up to 0.4 eV and the anion's p down by up to 0.6 in the five where those were compared, while another choice of orbitals often changes a share by 10 to 60% of itself."}, "notes": ["Our DFT code projects the states on free atoms' orbitals, made orthogonal by Löwdin's method, and our own script averages over energy, so counts and shares are approximate.", "A shell's centre is the mean energy of the middle 80% of its filled states, over all its element's atoms, and its marks are the means around their 10% and 90% points. Its count includes its share of the bonds, so a formally empty shell has one too.", "What a shell has below the lowest energy that is counted, as in the 2s bands of N, O and F, is left out, so its count can be short.", "Energies are from the Fermi level, and states are counted down to −12 eV, or −17 for Bi 6s. A shell may have gaps between its marks, so its centre is a mean and needn't be a level. Weight in a distant band can pull a mark far out, and the centre too.", "The U lowers the filled states of the shell that it acts on and raises the empty ones, so these figures depend on its size.", "Densities of states are of both spins, and are converged to about 5%, except beside narrow peaks and in dips. Those at the Fermi level are averaged over about 0.1 eV, so beside a steep edge they take in its tail.", "The rest of the states lies in shells that aren't named, such as most elements' outer s, or in no orbital, as between the atoms. Most metals' empty p shells aren't projected on, so their neighbours' counts and shares take in part of that weight.", "These states are calculated without spin–orbit coupling, which would split Bi 6p.", "The remaining notes are on the crystal's structure and ground state.", "r²SCAN+U can choose the wrong magnetic order, or give one to a crystal that really has none."], "caution": "The crystal's structure or ground state is in some doubt; see the notes after the results.", "structure": {"origin_choice": 2, "cell": {"a": 10.253}, "sites": [["Bi", "16c", 0, 0, 0], ["Fe", "16d", 0.5, 0.5, 0.5], ["O", "8a", 0.125, 0.125, 0.125], ["O", "48f", 0.4251, 0.125, 0.125]], "relaxed_in": "r²SCAN+U (U = 2.5 eV on Fe)", "starting_structure": "a guess, made by putting other elements into another crystal's structure, and relaxing or resizing it with learned potentials"}, "values": {"filled_shells": {"Bi 6s": {"electrons_per_atom": 1.8, "centre_eV": -8.13, "lower_mark_eV": -10.2, "upper_mark_eV": -0.4}, "Bi 6p": {"electrons_per_atom": 1.2, "centre_eV": -4.14, "lower_mark_eV": -5.9, "upper_mark_eV": -2.1}, "Fe 3d": {"electrons_per_atom": 5.6, "centre_eV": -5.98, "lower_mark_eV": -7.3, "upper_mark_eV": -2.3}, "O 2p": {"electrons_per_atom": 5.0, "centre_eV": -2.92, "lower_mark_eV": -6.0, "upper_mark_eV": -0.7}}, "states_at_the_fermi_level_per_eV_per_atom": 0.34, "mean_states_per_eV_per_atom_in_ranges_from_the_fermi_level": {"−1.5 to 0 eV": 0.59, "−0.3 to 0 eV": 0.58, "0 to 0.3 eV": 0.14, "0 to 1.5 eV": 0.12}, "shares_at_the_fermi_level_percent": {"O 2p": 74, "Bi 6s": 13, "Fe 3d": 9, "Bi 6p": 1, "the rest": 2}, "states_at_the_fermi_level_per_eV_per_atom_of_its_element": {"Bi 6s": 0.25, "Bi 6p": 0.014, "Fe 3d": 0.17, "O 2p": 0.4}}, "ground_state": {"method": "r²SCAN+U", "program": "our DFT code", "energy_above_hull_meV_per_atom": 138, "magnetic_order": "ferromagnetic", "kind_of_order_is_decided_in_this_method": false}, "notes_on_the_results": {"notes": ["Within 1.5 eV of the Fermi level the density of states, per eV and atom and averaged over about 0.1 eV, is highest (0.72) at the lower end of that range. Within 1.5 eV of the Fermi level it is lowest (0.015) at the upper end of that range.", "The remaining notes are on the crystal's structure and ground state.", "The magnetic order is undecided, since the lowest states are too close to rank with confidence.", "The Fe ions lie on a symmetry axis and, by a rough count from the net moment, may have their d level partly filled. Uniform strains that split it led to no clearly lower state, but no run started from a Jahn–Teller distortion that alternates from ion to ion. So r²SCAN+U could have missed a gap that needs such a distortion, or an order of the orbitals or charges.", "The electrons with a U may settle in several states, and this is the lowest that a search found in this cell.", "The crystal comes out as a metal with its U, which suits insulators: a U favours moments, and an order of charges or orbitals that would open a gap can be missed."]}, "run_times": {"this_property": ["Our DFT code, r²SCAN+U single point with density of states (22 atoms, 6×6×6 k-mesh, 11×11×11 k-mesh for the density of states, spin-polarised): 40 s on 16 vCPUs (AMD EPYC)."]}}